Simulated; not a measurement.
{"formula": "BaGa2Sn6", "space_group": "P4/mmm", "property": "Bader charges", "method": {"name": "r²SCAN, with Bader's analysis of the density", "program": "our DFT code", "known_error": "In our tests on over 100 crystals, our DFT code's and VASP's mean charges of an element differed by 0.01 e in the median, and by about 0.3 e at most, in perchlorates, where our DFT code's match a calculation with all the electrons."}, "notes": ["Sites are numbered by element in the order of the structure's list, and are given only where an element's atoms differ by 0.05 e or more.", "A Bader charge is not an oxidation state: in a salt it's usually smaller, and in an alloy it also counts how the atoms share the space.", "Our own script averages the atoms' charges, and gives any maximum of the density on a bond between two like atoms of a non-metal or metalloid to those atoms.", "Electrons between the atoms, as in an electride, count as an atom's unless the density has a maximum there.", "The values leave out spin–orbit coupling.", "The remaining notes are on the crystal's structure and ground state.", "r²SCAN puts grey tin, the reference for Sn, about 0.1 eV per atom too far below white tin, the metal (against the real difference in Mehl et al., arXiv:2010.07168). So a metal's formation energy can be about 0.1 eV too high for each Sn atom, as our fit to measured intermetallics also finds, with a wide scatter. That changes its energy above the hull only where elemental Sn is a competing phase."], "structure": {"cell": {"a": 4.843, "c": 10.434}, "sites": [["Ba", "1a", 0, 0, 0], ["Ga", "2h", 0.5, 0.5, 0.1222], ["Sn", "1b", 0, 0, 0.5], ["Sn", "1d", 0.5, 0.5, 0.5], ["Sn", "4i", 0, 0.5, 0.2773]], "relaxed_in": "r²SCAN", "starting_structure": "a calculated one from the Alexandria database"}, "values": {"mean_charges_e": {"Ba": 1.23, "Ga": -0.37, "Sn": -0.08}, "charges_of_unlike_sites_e": {"Sn1": 0.17, "Sn2": 0.09, "Sn3": -0.19}, "mean_basin_volumes_Å3": {"Ba": 28.6, "Ga": 23.9, "Sn": 28.1}}, "ground_state": {"method": "r²SCAN", "program": "our DFT code", "energy_above_hull_meV_per_atom": 164, "magnetic_order": "none"}, "run_times": {"this_property": ["Our DFT code, r²SCAN single point with Bader charges (9 atoms, 384 k-points): 20 s on 4 vCPUs (AMD EPYC)."]}}